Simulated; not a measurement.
{"step": "CH2CHO* + O* → CH2CO* + OH*", "face": "Pt(111)", "about": "Part of a network of reactions for the thermal atomic layer deposition of Pt on itself. The slab was cut from the crystal at rev-vdW-DF2's lattice (a = 3.954 Å), and is 6.8 Å thick, with its lowest 50% of atoms held. In rev-vdW-DF2's tests of this slab with Cl, CO and an adatom, a finer k-mesh than the energies' moved an energy of adsorption by up to 0.02 eV (1.5%), a wider cell (where the site was the same) by 0.03 eV (1.7%), and more held layers by 0.04 eV (2.7%), where the percentages are of those energies' mean size.", "method": "Plane-wave PAW DFT in our DFT code. rev-vdW-DF2 made the structures and vibrations, from starts that learned potentials proposed, and r²SCAN+rVV10, optB88-vdW and RPBE are single points on those structures. optB88-vdW is close kin to rev-vdW-DF2, so their agreement shows little, and RPBE has no dispersion, so it binds large fragments too weakly. A star marks what is adsorbed. Each fragment is alone in its cell on a clean face, where a film that grows is crowded and rough. Energies are electronic, with no zero-point energy unless they say so. The slab is Pt76, with its lowest 38 atoms held, in a cell of 1.29 nm² by 25 Å, with a dipole correction. Its k-mesh is 2×2 shifted for structures and 3×3 shifted for energies, which are extrapolated from a Gaussian smearing of 0.2 eV. Each energy had a search for lower electronic states. rev-vdW-DF2's also tested for a magnet, and the other methods have spin only where it found one. Wavenumbers are with the slab held still, so by the reduced mass the stretch of a bond to one of its atoms is too low, by up to about half where that atom is much the lighter. Reactants and products are each at their lowest found, and apart, from runs that aren't among those timed here. Atoms count as bonded within 1.22 times the sum of their covalent radii plus 0.1 Å, and hollows of different stacking aren't told apart.", "search": "The learned potential PET-MAD began 18 scans and 40 guesses with the bonds half made, and refined the lowest, which it also tried at 24 other places. Another learned potential climbed from 32 copies of the lowest tops. DFT tried 3 of the lowest paths, and a lower one may exist. Moves between sites and conformers are taken to be faster than the step. One calculator jumped between all these structures, which is the likely cause of any warning on its trajectory's energy.", "known_errors": ["Against 15 barriers of small molecules on Ru, Rh, Ir and NiAl, derived from measurements (three are those of functionals that match molecular beams, one of them RPBE), the mean absolute error was 0.41 eV (46% of the mean size) in rev-vdW-DF2, 0.50 (55%) in r²SCAN+rVV10, 0.35 (39%) in optB88-vdW and 0.16 (18%) in RPBE. On average rev-vdW-DF2 put the 7 from the gas 0.56 eV (77%) too low, the 5 splittings on the surface 0.29 eV (31%) too low and the 3 recombinations 0.28 eV (22%) too high. In rev-vdW-DF2, 29 differences between them of over 0.2 eV (0.87 on average) were 58% off, and 86% had the right sign. So rev-vdW-DF2 missed our pass mark (0.2 eV and 25%, with differences under 50% off and 85% right in sign). RPBE met it. Trends between faces are barely tested. No measured case had a halogen, a precursor or a large ligand, or was on Mo or a silicide.", "A random 162 steps were searched again on PET-MAD alone, about three times as hard and from another seed. In rev-vdW-DF2 its top was over 0.1 eV lower (about 14% of a typical barrier) in 24, and that much higher in 11. Only 10 of the lower ones were converged saddles that lead to the products, and those were at most 0.5 eV lower.", "As a test of the program alone, VASP made r²SCAN+rVV10 single points on the same structures for 1099 steps of smaller fragments without spin. Its barriers differed from our DFT code's by a mean 0.004 eV (0.6% of their mean size), and by at most 0.03."], "outcome": "The top is a saddle that was converged on DFT's forces, with a negative curvature along its mode. DFT relaxations from its two sides gave the structures before and after it. Those could stop at 0.05 eV/Å, so either may be a shelf and no true minimum.", "top_above_the_reactants_eV": {"rev-vdW-DF2": 1.17, "r²SCAN+rVV10": 1.37, "optB88-vdW": 1.19, "RPBE": 1.06, "range": "0.31 eV, 26% of their mean size (0.20 eV without RPBE)"}, "reaction_energy_eV": {"rev-vdW-DF2": -0.63, "r²SCAN+rVV10": -0.59, "optB88-vdW": -0.61, "RPBE": -0.78, "range": "0.19 eV, 29% of their mean size (0.04 eV without RPBE)", "signs": "agree"}, "rates": {"about": "By transition-state theory, at kT/h over the highest in free energy of the top and the two sides, with no tunnelling, diffusion or count of equivalent paths. Where two fragments meet, a constant is per site, and is to be multiplied by both coverages. The adsorbate's atoms vibrate harmonically on a rigid slab, with imaginary modes and those under 50 cm⁻¹ raised to that, which understates the entropy of what is loosely bound.", "°C": [200, 300, 400], "forward": {"rev-vdW-DF2_zero_point_change_to_the_top_eV": -0.16, "rev-vdW-DF2_prefactor_over_the_top_at_300_°C_per_s": "2.1e+13", "log10_rate_constant_per_s": {"rev-vdW-DF2": [2.5, 4.5, 5.9], "r²SCAN+rVV10": [0.4, 2.7, 4.4], "optB88-vdW": [2.3, 4.3, 5.7], "RPBE": [3.7, 5.4, 6.7], "range": [3.3, 2.7, 2.3], "range_without_RPBE": [2.1, 1.8, 1.5]}}, "backward": {"rev-vdW-DF2_zero_point_change_to_the_top_eV": -0.16, "rev-vdW-DF2_prefactor_over_the_top_at_300_°C_per_s": "1.5e+13", "log10_rate_constant_per_s": {"rev-vdW-DF2": [-4.4, -1.3, 0.9], "r²SCAN+rVV10": [-6.0, -2.6, -0.2], "optB88-vdW": [-4.4, -1.2, 0.9], "RPBE": [-4.8, -1.6, 0.7], "range": [1.6, 1.4, 1.1], "range_without_RPBE": [1.6, 1.4, 1.1]}}}, "in_rev-vdW-DF2": {"apart": {"CH2CHO*": "C to 1 Pt; O to 1 Pt", "O*": "O to 3 Pt", "CH2CO*": "C to 1 Pt (×2)", "OH*": "O to 2 Pt"}, "along_the_path": {"before": {"eV_against_the_top_on_the_structures_mesh": -1.16, "parting_C4–H5_Å": 1.11, "forming_H5–O7_Å": 4.47, "bonded": "C to 1 Pt; O to 1 Pt; O to 3 Pt"}, "top": {"eV_against_the_top_on_the_structures_mesh": 0.0, "parting_C4–H5_Å": 1.45, "forming_H5–O7_Å": 1.15, "bonded": "C to 1 Pt; O to 3 Pt"}, "after": {"eV_against_the_top_on_the_structures_mesh": -0.67, "parting_C4–H5_Å": 2.82, "forming_H5–O7_Å": 0.97, "bonded": "C to 1 Pt; O to 2 Pt"}}, "at_the_top": {"bonds_to_the_slab_Å": {"C1–Pt(s)": [2.09], "O7–Pt(s)": [2.12, 2.15, 2.35]}, "own_bonds_Å": {"C1–H2": 1.1, "C1–H3": 1.1, "C1–C4": 1.47, "C4–O6": 1.19, "H5–O7": 1.15}, "bader_charge_e": -0.44, "bader_charges_e": {"C1": -0.06, "H2": 0.07, "H3": 0.07, "C4": 0.89, "H5": 0.39, "O6": -1.0, "O7": -0.81}, "work_function_eV": {"clean": 5.95, "with_it": 5.64}, "d_band_centre_of_the_bonded_atoms_when_clean_eV": -2.18, "largest_move_of_a_slab_atom_Å": 0.16, "wavenumbers_cm-1": "958i 60 80 123 157 274 301 358 438 451 625 711 886 995 1019 1090 1218 1348 1815 2932 3013", "structure_Å": "C1 0.00 0.00 2.23; H2 -0.91 -0.47 2.64; H3 0.05 1.07 2.46; C4 1.19 -0.68 2.77; H5 2.36 -0.05 2.21; O6 1.37 -1.63 3.46; O7 3.09 0.23 1.36; Pt(s) 0.01 -0.14 0.14; Pt(s) 2.60 -1.34 -0.02; Pt(s) 2.24 1.63 0.00; Pt(s) 4.99 0.44 0.00"}}, "run_times": ["a search for a fragment's poses with the learned potential PET-MAD (82 atoms): 722 s on 16 vCPUs (AMD EPYC).", "a search for a step's saddles with the learned potential PET-MAD (83 atoms): 2,664 s on 16 vCPUs (Intel Xeon).", "rev-vdW-DF2 search for a saddle and its ends in our DFT code, with the learned potential PET-MAD choosing the steps, 2 runs (83 atoms): 768 to 1,533 s each on 16 vCPUs (AMD EPYC, Intel Xeon).", "rev-vdW-DF2 relaxation of a slab in our DFT code (76 atoms): 85 s on 16 vCPUs (Intel Xeon).", "rev-vdW-DF2 single point on a slab in our DFT code, with a search for lower electronic states, 3 runs (76 to 83 atoms): 26 to 719 s each on 16 vCPUs (AMD EPYC, Intel Xeon).", "r²SCAN+rVV10 single point on a slab in our DFT code, with a search for lower electronic states, 2 runs (76 to 83 atoms): 201 to 840 s each on 16 vCPUs (AMD EPYC, Intel Xeon).", "optB88-vdW single point on a slab in our DFT code, with a search for lower electronic states, 2 runs (76 to 83 atoms): 106 to 201 s each on 16 vCPUs (AMD EPYC, Intel Xeon).", "RPBE single point on a slab in our DFT code, with a search for lower electronic states, 2 runs (76 to 83 atoms): 88 to 95 s each on 16 vCPUs (Intel Xeon).", "searches for saddles and their ends with a learned potential, and not DFT (83 atoms): 14 s on one shared H100.", "rev-vdW-DF2 force constants of an adsorbate by finite differences in our DFT code, 2 runs (83 atoms): 489 to 1,483 s each on 16 vCPUs (Intel Xeon)."]}